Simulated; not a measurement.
{"formula": "Ca2Sb2O2Se3", "space_group": "C2/m", "property": "band gap", "method": {"name": "HSE06, without phonons or spin–orbit coupling, but for the values that name the coupling", "program": "dft"}, "notes": ["HSE06's band edges were sought on its k-mesh, at points where the ground state's bands lie at or near their edges, and where its own levels pointed to a narrower gap. So a place that symmetry doesn't fix is usually taken from those bands, and is only rough.", "The change that spin–orbit coupling makes to the gap is from HSE06 made self-consistent with it.", "Coordinates of k are in the reciprocal axes of the conventional cell."], "values": {"band_gap_eV": 0.63, "gap_type": "indirect", "valence_top_at": "zone-boundary point k = (1, 0, 0)", "conduction_bottom_at": "near k = (1, 0.33, 0)", "least_direct_gap_eV": 1.04, "least_direct_gap_at": "zone-boundary point k = (1, 0, 0)", "band_gap_with_spin_orbit_eV": 0.6, "least_direct_gap_with_spin_orbit_eV": 0.97}, "structure": {"cell": {"a": 12.988, "b": 3.924, "c": 9.194, "beta": 122.1}, "sites": [["Ca", "4i", 0.1129, 0, 0.4014], ["Sb", "4i", 0.305, 0, 0.8567], ["O", "4i", 0.3133, 0, 0.648], ["Se", "2a", 0, 0, 0], ["Se", "4i", 0.3758, 0, 0.3034]], "relaxed_in": "r²SCAN", "starting_structure": "a calculated one, made by putting other elements into a structure from the Materials Project or the Crystallography Open Database and relaxing it with the learned potential PET-OMat"}, "ground_state": {"method": "r²SCAN", "program": "dft", "energy_above_hull_meV_per_atom": 4, "band_gap_eV": 0.44, "band_gap_with_spin_orbit_eV": 0.41, "magnetic_order": "none"}, "notes_on_the_results": {"on_the_method": {"known_error": "In our tests on 27 semiconductors to which it gave under 1 eV, HSE06 missed the measured gap by 0.2 eV on average."}}, "run_times": {"this_property": ["HSE06 single point with band energies (9 atoms, 81 k-points, bands at 7 k-points): 23 s on 16 vCPUs (AMD EPYC).", "HSE06 single point (9 atoms, 24 k-points): 8 s on 16 vCPUs (AMD EPYC).", "HSE06+SOC single point (9 atoms, 24 k-points): 46 s on 16 vCPUs (AMD EPYC).", "Together these used 21 vCPU-minutes."]}}